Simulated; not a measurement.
{"formula": "GdBiTe3", "space_group": "R3m", "property": "one free layer's structure and bands, and the energy to peel it off the crystal", "method": {"name": "r²SCAN+rVV10", "program": "dft", "known_error": "Layers with moments or a Hubbard U are all but untested against measurement, and in our tests of r²SCAN+rVV10 on others its exfoliation energies lay within the wide scatter of measurements for three crystals and 35% under the one measurement for a fourth, the gaps of 11 monolayers were on average a fifth narrower than tunnelling spectra give on a substrate (which itself narrows them), and the ionisation energies of three dichalcogenides were within 0.15 eV of the usual values on a substrate, so that with the narrow gaps their affinities came out 0.4 to 0.6 eV too large, while wide-gap BN's ionisation energy was 1.5 eV too small."}, "notes": ["A layer's two faces differ, and the crystal's layers all point one way, so the free layer's energy includes that of the field across it, which the crystal lacks.", "The gap is called direct or indirect in the zone of the layer's magnetic cell.", "The layer is polar, so its ionisation energies and affinities are for its lower face and then its upper one, by the heights in its structure.", "The layer's values leave out spin–orbit coupling, which can narrow a gap by up to about 1 eV, and move its edges, where they have Bi or Te states.", "The free layer keeps the order of spins that it has within the crystal, and no other was tried.", "The shortest contact between the crystal's layers is Te–Te.", "The layer was relaxed with about 14 Å of vacuum between its images, keeping its symmetry, and wasn't tested for distortions or unstable vibrations. Its cell is converged to about 0.3% by its stress, with any steps made between relaxations in fixed cells.", "The space group and the ground state are the bulk crystal's, as are the sizes of the errors in the later notes, though their warnings about the method hold for the layer too.", "The remaining notes are on the crystal's structure and ground state.", "The ground state's two gaps alone don't show whether spin–orbit coupling has inverted the bands.", "Without spin–orbit coupling, the gap in r²SCAN+rVV10 of a compound of Pb, Bi or Po can be far wider than the real one, as it is in PbTe and Bi₂Te₃.", "With spin–orbit coupling a gap in r²SCAN+rVV10 is usually too narrow, unless the bands are inverted, so it needn't be nearer the real one than the gap without.", "r²SCAN+rVV10 can choose the wrong magnetic order, or give one to a crystal that really has none."], "caution": "Some of these results are doubtful; see the notes after them.", "structure": {"free_layer": {"layer_group_in_its_standard_setting": "p3m1", "cell": {"a": 4.396, "b": 7.619, "gamma": 90.0}, "columns": ["element", "x", "y", "height_Å", "moment_within_its_sphere_μB"], "atoms": [["Gd", 0.0, 0.3333, 2.095, 7.03], ["Gd", 0.5, 0.8333, 2.095, -7.03], ["Bi", 0.0, 0.9999, -1.996, 0.0], ["Bi", 0.5, 0.4999, -1.996, 0.0], ["Te", 0.0, 0.3332, -3.677, 0.0], ["Te", 0.5, 0.8332, -3.677, 0.0], ["Te", 0.0, 0.667, 0.087, 0.01], ["Te", 0.5, 0.167, 0.087, -0.01], ["Te", 0.0, 0.0003, 3.677, 0.02], ["Te", 0.5, 0.5003, 3.677, -0.02]], "relaxed_in": "r²SCAN+rVV10"}, "bulk_crystal": {"cell": {"a": 4.387, "c": 31.386}, "sites": [["Gd", "3a", 0, 0, 0], ["Bi", "3a", 0, 0, 0.2023], ["Te", "3a", 0, 0, 0.3855], ["Te", "3a", 0, 0, 0.6047], ["Te", "3a", 0, 0, 0.8157]], "relaxed_in": "r²SCAN+rVV10", "starting_structure": "a calculated one, made by putting other elements into a structure from the Materials Project or the Crystallography Open Database and relaxing it with the learned potential PET-OMat"}}, "values": {"exfoliation_energy_meV_per_Å2": 21.6, "exfoliation_energy_meV_per_atom": 72, "layer_band_gap_eV": 1.52, "layer_gap_is_direct": true, "layer_valence_top_at": "Γ", "layer_conduction_bottom_at": "Γ", "layer_ionisation_energy_eV": [5.36, 6.47], "layer_electron_affinity_eV": [3.84, 4.96], "layer_step_in_vacuum_level_eV": 1.12, "layer_magnetic_order": "antiferromagnetic", "layer_thickness_between_outermost_nuclei_Å": 7.35, "layer_strain_when_freed_percent": 0.2, "layer_spacing_in_the_crystal_Å": 10.46, "shortest_contact_between_layers_Å": 3.95}, "ground_state": {"method": "r²SCAN+rVV10", "program": "dft", "energy_above_hull_meV_per_atom": 30, "magnetic_order": "antiferromagnetic"}, "notes_on_the_results": {"notes": ["Where the edges lie is less sure than the gap, since other valleys may come close.", "The layer's gap in HSE06 isn't given, since that is set up only for a layer with a gap of its own whose two faces' vacuum levels differ by under 0.5 eV.", "In the DFT code's r²SCAN+rVV10, with no dipole correction, the layer's gap is 0.34 eV with spin–orbit coupling and 1.53 eV without. The gaps alone don't show whether it has inverted the bands. Without the dipole correction, the field of the layer's images can move both these results, so neither can be set against the 1.52 eV that it has with that correction. The run with the coupling was started with the spins along the layer's normal.", "The gap with spin–orbit coupling isn't given as a value, since its run lacks a dipole correction.", "The cell given is the layer's magnetic one, with 2 times the area of its chemical cell."]}, "run_times": {"this_property": ["r²SCAN+rVV10 single point, 8 runs (10 atoms, spin-polarised): from 22 s to 45 s (both of those: 54 k-points) on 4 vCPUs, summing to 4.7 min.", "r²SCAN+rVV10 relaxation in a fixed cell, 4 runs (10 atoms, 18 k-points, spin-polarised, cell with vacuum): from 37 s (5 steps) to 49 s (4 steps) on 4 vCPUs, summing to 2.9 min.", "r²SCAN+rVV10 single point with band energies, 5 runs (10 atoms, spin-polarised, cell with vacuum): from 18 s (18 k-points, bands at 10 k-points) to 61 s (18 k-points, bands at 57 k-points) on 16 vCPUs, summing to 2.4 min.", "r²SCAN+rVV10+SOC single point with band energies, 2 runs (10 atoms, 15 k-points, cell with vacuum): 37 s (with a search for the band edges over many further k-points) and 55 s (bands at 11 k-points) on 16 vCPUs (Intel Xeon).", "Together these used 93 vCPU-minutes."]}}